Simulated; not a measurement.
{"formula": "CaTi2F10", "space_group": "C2", "property": "large polarons", "method": {"name": "r²SCAN, by Fröhlich's model and Feynman's solution of it, from the band masses, the Born charges and the vibrations at Γ", "program": "dft", "known_error": "In our tests on six simple semiconductors and halides, the electrons' coupling lay within 20% of the value that follows from measurements in five (listed by Devreese, arXiv:cond-mat/0004497) and was half of it in CuCl (whose measured phonon we took from memory), and holes, edges of d or f bands and compounds of Pb, Bi or Po weren't tested."}, "notes": ["Masses are in electron masses, at the polar phonons' energy from each band edge, and α is the Fröhlich coupling. The model leaves out short-range forces, which can trap a carrier whatever its α.", "Here k is in the reciprocal vectors of the cell that is given.", "The remaining notes are on the crystal's structure and ground state.", "The gap of a halide in r²SCAN is typically 25 to 35% too narrow, by our tests."], "caution": "Some of these results are doubtful; see the notes after them.", "structure": {"cell": {"a": 9.067, "b": 6.547, "c": 7.738, "beta": 117.09}, "sites": [["Ca", "2a", 0, 0, 0], ["Ti", "4c", 0.0096, 0.4609, 0.258], ["F", "2a", 0, 0.3993, 0], ["F", "2b", 0, 0.5029, 0.5], ["F", "4c", 0.0189, 0.7309, 0.1954], ["F", "4c", 0.0181, 0.181, 0.7515], ["F", "4c", 0.2275, 0.44, 0.3844], ["F", "4c", 0.2238, 0.4902, 0.862]], "relaxed_in": "r²SCAN", "starting_structure": "a calculated one from the Materials Project"}, "values": {"electron_frohlich_coupling": 26.3, "electron_polaron_binding_meV": null, "electron_polaron_mass_m_e": null, "hole_frohlich_coupling": 20.0, "hole_polaron_binding_meV": null, "hole_polaron_mass_m_e": null, "mean_longitudinal_polar_phonon_meV": 45}, "ground_state": {"method": "r²SCAN", "program": "dft", "energy_above_hull_meV_per_atom": 38, "magnetic_order": "none"}, "notes_on_the_results": {"notes": ["ε∞ is 2.18 and ε₀ is too large to be sure of, and 1/ε∞ − 1/ε₀, as a mean over directions, is 0.355. The longitudinal polar modes that screen most lie between 20 and 96 meV. One mean stands for them only roughly.", "Electrons, at the zone-boundary point k = (0.5, 0.5, 0): the conductivity mass is 10, and α uses ⟨√m⟩² = 18. Summed over the polar modes, α is 26.30, and with a mean phonon of 47 meV the length √(ħ/2mω) is 2.1 Å. The polaron is bound by 3550 meV, and its mass is 660000. With the band's anisotropy, the coupling is taken to add to the polaron's mass as α = 42.51 would in a round band. By direction and band, the masses run from about 4.4 to 260 or more, so one mass stands for them only roughly. The polaron's binding and mass count as no value, since so strongly coupled a carrier may well trap itself and hop, which a large polaron's model doesn't describe. At Γ the conduction bands are within 0.03 eV of this edge, which a parabola with that conductivity mass wouldn't be, so the electrons' values are rough.", "Holes, at Γ: the conductivity mass is 7.4, and α uses ⟨√m⟩² = 8.4. Summed over the polar modes, α is 20.03, and with a mean phonon of 45 meV the length √(ħ/2mω) is 3.2 Å. The polaron is bound by 2060 meV, and its mass is 35000. With the band's anisotropy, the coupling is taken to add to the polaron's mass as α = 22.59 would in a round band. By direction and band, the masses run from about 4.8 to 24 or more, so one mass stands for them only roughly. The polaron's binding and mass count as no value, since so strongly coupled a carrier may well trap itself and hop, which a large polaron's model doesn't describe.", "The lowest vibration at Γ, at 7i cm⁻¹, is too near zero to tell whether the crystal would distort.", "The remaining notes are on the crystal's structure and ground state.", "The crystal lies 38 meV per atom above another structure of this formula, one from our own calculations in space group Pban."]}, "run_times": {"this_property": ["r²SCAN DFPT Γ-point phonons, permittivity and Born charges with their ground state (13 atoms, 48 k-points, further k-points of its own for the field's response): 32 s on 16 vCPUs (Intel Xeon).", "r²SCAN single point with band energies, 2 runs (13 atoms, 48 k-points): 14 s (bands at 105 k-points) and 15 s (bands at 189 k-points) on 16 vCPUs (Intel Xeon).", "Together these used 16 vCPU-minutes."]}}